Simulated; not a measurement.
{"formula": "PtTe2F", "space_group": "C2/m", "property": "band gap", "method": {"name": "HSE06, without phonons or spin–orbit coupling, but for the values that name the coupling", "program": "dft", "known_error": "We have no test on such crystals, and in our tests on nine compounds of Pd, Pt or Ir without moments, none an oxide, fluoride or chloride, HSE06 missed the measured gap by 0.3 eV on average, either way."}, "notes": ["The change that spin–orbit coupling makes to the gap is from HSE06 made self-consistent with it.", "Coordinates of k are in the reciprocal axes of the conventional cell.", "The remaining notes are on the crystal's structure and ground state.", "The ground state's two gaps alone don't show whether spin–orbit coupling has inverted the bands."], "caution": "Some of these results are doubtful; see the notes after them.", "values": {"band_gap_eV": 0.63, "gap_type": "direct", "valence_top_at": "zone-boundary point k = (1, 0, −0.5)", "conduction_bottom_at": "zone-boundary point k = (1, 0, −0.5)", "least_direct_gap_eV": 0.63, "band_gap_with_spin_orbit_eV": 0.39, "gap_type_with_spin_orbit": "indirect", "least_direct_gap_with_spin_orbit_eV": 0.54}, "structure": {"cell": {"a": 13.099, "b": 3.953, "c": 7.164, "beta": 103.14}, "sites": [["Pt", "2a", 0, 0, 0], ["Pt", "2d", 0, 0.5, 0.5], ["Te", "4i", 0.1018, 0, 0.3736], ["Te", "4i", 0.3902, 0, 0.1065], ["F", "4i", 0.2744, 0, 0.8606]], "relaxed_in": "r²SCAN+rVV10", "starting_structure": "a calculated one from the Alexandria database"}, "ground_state": {"method": "r²SCAN+rVV10", "program": "dft", "energy_above_hull_meV_per_atom": 94, "band_gap_eV": 0.34, "band_gap_with_spin_orbit_eV": 0.15, "magnetic_order": "none"}, "notes_on_the_results": {"notes": ["The conduction bands are as low at a point near k = (0.37, 0, −0.48), to within 0.01 eV.", "In so narrow a gap the coupling may have inverted the bands, which this calculation doesn't check."]}, "run_times": {"this_property": ["HSE06 single point with band energies, 2 runs (8 atoms): 20 s (64 k-points, bands at 7 k-points) and 21 s (80 k-points, bands at 4 k-points) on 16 vCPUs (AMD EPYC).", "HSE06 single point, 2 runs (8 atoms): 14 s (64 k-points) and 17 s (80 k-points) on 16 vCPUs (AMD EPYC).", "HSE06+SOC single point with band energies, 2 runs (8 atoms, 64 k-points): 1.9 min (bands at 4 k-points) and 2.7 min (bands at 5 k-points) on 16 vCPUs (AMD EPYC).", "Together these used 92 vCPU-minutes."]}}